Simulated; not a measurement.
{"formula": "C24H28EuLiN8S4", "space_group": "C2", "property": "orbital make-up of the electronic states", "method": {"name": "r²SCAN+rVV10, with Löwdin's projections of the states", "program": "our DFT code", "known_error": "In our tests on 61 crystals, our DFT code and VASP agreed within 0.05 eV on a centre and 1 point on a share nine times in ten, but another choice of orbitals often changes a share by 10 to 60% of itself, and typically moves a centre by 0.1 eV, or by 0.3 for an early metal's d and 0.7 for a metal's p."}, "notes": ["Our DFT code projects the states on free atoms' orbitals, made orthogonal by Löwdin's method, and our own script averages over energy, so counts and shares are approximate.", "A shell's centre is the mean energy of the middle 80% of its filled states, over all its element's atoms, and its marks are the means around their 10% and 90% points. Its count includes its share of the bonds, so a formally empty shell has one too.", "What a shell has below the lowest energy that is counted, as in the 2s bands of N, O and F, is left out, so its count can be short.", "Energies are from the valence-band top, and states are counted down to −12 eV. A shell may have gaps between its marks, so its centre is a mean and needn't be a level. Weight in a distant band can pull a mark far out, and the centre too.", "The shares of the highest filled and the lowest empty state are means over any states that are degenerate with them. Those within 0.3 eV can differ, since a flatter band nearby can outweigh that state.", "The rest of the states lies in shells that aren't named, such as most elements' outer s, or in no orbital, as between the atoms. Most metals' empty p shells aren't projected on, so their neighbours' counts and shares take in part of that weight.", "The d shell of Eu is wide enough to take in part of the neighbours' states, so its weight in the filled states can be too high.", "These states are calculated without spin–orbit coupling, which would split Eu 4f.", "The remaining notes are on the crystal's structure and ground state.", "r²SCAN puts Eu's filled 4f levels too high, which narrows the gap of a compound of divalent Eu or closes it, and its volume can be 5% too small. It also binds trivalent Eu too weakly, by about 0.6 eV for each Eu atom beyond its usual error, in our test against measurement.", "Beside the open 4f shell of trivalent Ce, Eu or Yb, the gap in r²SCAN+rVV10 usually opens at the 4f levels, and was 4 to 8 times too narrow in our tests on five oxides.", "r²SCAN+rVV10 can choose the wrong magnetic order, or give one to a crystal that really has none."], "caution": "The crystal's structure or ground state is in some doubt; see the notes after the results.", "values": {"filled_shells": {"Eu 5d": {"electrons_per_atom": 1.3, "centre_eV": -2.39, "lower_mark_eV": -7.2, "upper_mark_eV": -0.5}, "Eu 4f": {"electrons_per_atom": 6.4, "centre_eV": -0.91, "lower_mark_eV": -1.5, "upper_mark_eV": -0.3}, "C 2p": {"electrons_per_atom": 2.7, "centre_eV": -5.41, "lower_mark_eV": -9.0, "upper_mark_eV": -2.3}, "N 2p": {"electrons_per_atom": 3.6, "centre_eV": -4.36, "lower_mark_eV": -9.8, "upper_mark_eV": -1.4}, "H 1s": {"electrons_per_atom": 0.6, "centre_eV": -5.51, "lower_mark_eV": -8.9, "upper_mark_eV": -3.5}, "S 3p": {"electrons_per_atom": 4.3, "centre_eV": -1.43, "lower_mark_eV": -5.0, "upper_mark_eV": -0.2}}, "shares_within_0.3_eV_of_the_valence_band_top_percent": {"S 3p": 58, "C 2p": 16, "N 2p": 14, "Eu 4f": 10, "Eu 5d": 1, "H 1s": 1, "the rest": 2}, "shares_within_0.3_eV_of_the_conduction_band_bottom_percent": {"Eu 4f": 66, "S 3p": 24, "N 2p": 4, "C 2p": 2, "Eu 5d": 2, "the rest": 2}, "shares_of_the_highest_filled_state_percent": {"S 3p": 58, "C 2p": 23, "N 2p": 16, "Eu 5d": 1, "H 1s": 1, "the rest": 1}, "shares_of_the_lowest_empty_state_percent": {"Eu 4f": 68, "S 3p": 22, "N 2p": 3, "C 2p": 2, "Eu 5d": 2, "the rest": 2}, "other_spins_edge_below_the_valence_band_top_eV": 0.06, "other_spins_edge_above_the_conduction_band_bottom_eV": 2.4, "top_and_bottom_have_opposite_spins": false}, "structure": {"cell": {"a": 14.728, "b": 12.798, "c": 10.484, "beta": 133.79}, "sites": [["Li", "2a", 0, 0, 0], ["Eu", "2b", 0, 0.746, 0.5], ["C", "4c", 0.0278, 0.198, 0.1812], ["C", "4c", 0.0644, 0.3018, 0.2293], ["C", "4c", 0.0859, 0.8381, 0.8574], ["C", "4c", 0.0966, 0.5509, 0.8868], ["C", "4c", 0.1016, 0.167, 0.9059], ["C", "4c", 0.1093, 0.6634, 0.9324], ["C", "4c", 0.15, 0.7988, 0.1228], ["C", "4c", 0.1536, 0.6935, 0.0944], ["C", "4c", 0.1842, 0.3302, 0.3069], ["C", "4c", 0.1906, 0.8325, 0.2916], ["C", "4c", 0.2262, 0.1557, 0.3049], ["C", "4c", 0.2258, 0.441, 0.3451], ["N", "4c", 0.0776, 0.7359, 0.8151], ["N", "4c", 0.1063, 0.1248, 0.2115], ["N", "4c", 0.1106, 0.8716, 0.0013], ["N", "4c", 0.234, 0.7564, 0.651], ["H", "4c", 0.0008, 0.3592, 0.7974], ["H", "4c", 0.0248, 0.5397, 0.7441], ["H", "4c", 0.0736, 0.5062, 0.9501], ["H", "4c", 0.1048, 0.1591, 0.8052], ["H", "4c", 0.1302, 0.092, 0.9729], ["H", "4c", 0.1515, 0.9079, 0.2807], ["H", "4c", 0.1581, 0.4916, 0.327], ["H", "4c", 0.1668, 0.7737, 0.3396], ["H", "4c", 0.1695, 0.227, 0.9989], ["H", "4c", 0.182, 0.9499, 0.5208], ["H", "4c", 0.183, 0.6359, 0.1924], ["H", "4c", 0.1854, 0.5204, 0.9356], ["H", "4c", 0.2072, 0.3423, 0.6088], ["H", "4c", 0.2382, 0.4651, 0.2579], ["S", "4c", 0.0613, 0.9262, 0.7121], ["S", "4c", 0.1601, 0.5665, 0.6263]], "relaxed_in": "r²SCAN+rVV10", "starting_structure": "a measured one from the Crystallography Open Database"}, "ground_state": {"method": "r²SCAN+rVV10", "program": "our DFT code", "energy_above_hull_meV_per_atom": 172, "magnetic_order": "ferromagnetic", "kind_of_order_is_decided_in_this_method": false}, "notes_on_the_results": {"notes": ["The remaining notes are on the crystal's structure and ground state.", "Its volume ends 12% smaller than in the measured structure from which it began, which is beyond the usual error.", "The crystal's relaxation began in space group I-4 with 66 atoms in the primitive cell, and didn't keep that symmetry.", "The crystal's strongest bonds, judged by their lengths, formed separate groups or atoms before its relaxation, and now form a three-dimensional network.", "Its Eu has a moment of about 6 μB, which marks it as trivalent, or nearly so. The real trivalent ion has no moment in its ground state, since its orbital moment, which is left out here, cancels its spin. r²SCAN+rVV10 also puts its one empty majority-spin 4f level at or just above the Fermi level, which closes any real gap or makes it far too narrow.", "The magnetic order is undecided, since the lowest states are too close to rank with confidence. The spins lie 9.8 Å or more apart and hardly couple, so they would be paramagnetic at all but the lowest temperatures."]}, "run_times": {"this_property": ["Our DFT code, r²SCAN+rVV10 single point with density of states (66 atoms, 4×4×4 k-mesh, 8×8×8 k-mesh for the density of states, spin-polarised): 13 min on 16 vCPUs (Intel Xeon)."]}}